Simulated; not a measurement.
{"formula": "SrPtAs", "space_group": "P6_3/mmc", "property": "surface energy and work function", "of": {"face": "(0 0 0 1)", "termination": "half a plane of Sr, with PtAs at 2.26 Å beneath it as cut"}, "method": {"name": "r²SCAN on a slab", "program": "dft", "known_error": "In our r²SCAN tests, work functions were 0.2 eV too low on average and up to 0.7 (37 faces of 16 crystals), and five elements' mean surface energies within 21% of measurement; compounds' are untested."}, "notes": ["The surface stress is rough: in our test on one face of a metal, it went from 0.8 to 1.9 N/m with the mesh and the thickness.", "The cut leaves half of one plane on each side, and a face that ends in a whole plane can have very different values.", "The cut breaks 19.1 Sr–As (3.34 Å) and 19.1 Sr–Pt (3.34 Å) bonds per nm², for the two new faces together.", "The slab is bare and stoichiometric. A learned potential (PET-OMat) chose its cut and starting positions, from which r²SCAN relaxed it. A reconstruction may have been missed, and no other thickness was tried.", "The values leave out spin–orbit coupling.", "The remaining notes are on the crystal's structure and ground state.", "A real form can lie above another if it is made at high pressure or temperature. DFT can also misrank two forms, as r²SCAN puts rutile above anatase, and hcp Co above bcc."], "caution": "Some of these results are doubtful; see the notes after them.", "values": {"surface_energy_J_per_m2": 1.13, "work_function_eV": 1.5, "tensile_surface_stress_averaged_over_directions_N_per_m": -0.3, "outer_atoms_move_out_from_slab_middle_A": {"Sr": -0.4}}, "structure": {"cell": {"a": 4.264, "c": 9.022}, "sites": [["Sr", "2a", 0, 0, 0], ["Pt", "2c", "1/3", "2/3", 0.25], ["As", "2d", "1/3", "2/3", 0.75]], "relaxed_in": "r²SCAN", "starting_structure": "a calculated one from the Materials Project", "slab": {"atoms": 24, "thickness_A": 18.0, "surface_cell": {"a": 4.26, "b": 7.38, "gamma": 90.0}}}, "ground_state": {"method": "r²SCAN", "program": "dft", "energy_above_hull_meV_per_atom": 15, "magnetic_order": "none"}, "notes_on_the_results": {"notes": ["Those differ slightly, which adds to the error of any difference between the runs, and can by itself fail a check.", "The remaining notes are on the crystal's structure and ground state.", "The crystal lies 15 meV per atom above another structure of this formula, one from Alexandria in space group I4_1md."]}, "run_times": {"this_property": ["The learned potential PET-OMat, first guess at the structure, which DFT may not use (6 atoms): 9 s on 4 vCPUs (AMD EPYC).", "The learned potential PET-OMat, screening and relaxations of candidate slabs, 3 runs (at most 112 atoms): from 31 s (1 face) to 3.7 min (13 faces) on 16 vCPUs (AMD EPYC), summing to 5.0 min.", "r²SCAN relaxation in a fixed cell, 4 runs (cell with vacuum): from 37 s (24 atoms, 36 k-points, 5 steps) to 75 s (30 atoms, 36 k-points, 6 steps) on 16 vCPUs (AMD EPYC), summing to 3.7 min.", "r²SCAN single point, 4 runs: from 25 s (12 atoms, 832 k-points) to 58 s (30 atoms, 65 k-points, cell with vacuum) on 16 vCPUs (AMD EPYC), summing to 3.0 min.", "r²SCAN single point, 2 runs (6 atoms): 71 s (1,404 k-points) and 1.7 min (1,495 k-points) on 4 vCPUs (AMD EPYC).", "r²SCAN single point (24 atoms, 104 k-points, cell with vacuum): 69 s on 16 vCPUs (AMD EPYC).", "Together these used 3.6 vCPU-hours.", "These runs were for 4 cuts of its faces together."]}}